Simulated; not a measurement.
{"formula": "Mg2Pd2Al3", "space_group": "C2/m", "property": "orbital make-up of the electronic states", "method": {"name": "r²SCAN, with Löwdin's projections of the states", "program": "our DFT code", "known_error": "In our tests on 61 crystals, our DFT code and VASP agreed within 0.05 eV on a centre and 1 point on a share nine times in ten, but another choice of orbitals often changes a share by 10 to 60% of itself, and typically moves a centre by 0.1 eV, or by 0.3 for an early metal's d and 0.7 for a metal's p."}, "notes": ["Our DFT code projects the states on free atoms' orbitals, made orthogonal by Löwdin's method, and our own script averages over energy, so counts and shares are approximate.", "A shell's centre is the mean energy of the middle 80% of its filled states, over all its element's atoms, and its marks are the means around their 10% and 90% points. Its count includes its share of the bonds, so a formally empty shell has one too.", "Energies are from the Fermi level, and states are counted down to −12 eV, or −17 for Al 3p. A shell may have gaps between its marks, so its centre is a mean and needn't be a level. Weight in a distant band can pull a mark far out, and the centre too.", "Densities of states are of both spins, and are converged to about 5%, except beside narrow peaks and in dips. Those at the Fermi level are averaged over about 0.1 eV, so beside a steep edge they take in its tail.", "The rest of the states lies in shells that aren't named, such as most elements' outer s, or in no orbital, as between the atoms. Most metals' empty p shells aren't projected on, so their neighbours' counts and shares take in part of that weight."], "structure": {"cell": {"a": 9.347, "b": 4.095, "c": 6.738, "beta": 111.89}, "sites": [["Mg", "4i", 0.3487, 0, 0.2105], ["Pd", "4i", 0.3673, 0, 0.7965], ["Al", "2a", 0, 0, 0], ["Al", "4i", 0.1353, 0, 0.4482]], "relaxed_in": "r²SCAN", "starting_structure": "a calculated one from the Open Quantum Materials Database"}, "values": {"filled_shells": {"Pd 4d": {"electrons_per_atom": 9.4, "centre_eV": -4.12, "lower_mark_eV": -5.4, "upper_mark_eV": -2.7}, "Al 3p": {"electrons_per_atom": 2.6, "centre_eV": -3.39, "lower_mark_eV": -6.9, "upper_mark_eV": -0.7}}, "states_at_the_fermi_level_per_eV_per_atom": 0.26, "mean_states_per_eV_per_atom_in_ranges_from_the_fermi_level": {"−1.5 to 0 eV": 0.33, "−0.3 to 0 eV": 0.24, "0 to 0.3 eV": 0.26, "0 to 1.5 eV": 0.27}, "shares_at_the_fermi_level_percent": {"Al 3p": 53, "Pd 4d": 12, "the rest": 35}, "states_at_the_fermi_level_per_eV_per_atom_of_its_element": {"Pd 4d": 0.1, "Al 3p": 0.32}}, "ground_state": {"method": "r²SCAN", "program": "our DFT code", "energy_above_hull_meV_per_atom": 0, "magnetic_order": "none"}, "notes_on_the_results": {"notes": ["Within 1.5 eV of the Fermi level the density of states, per eV and atom and averaged over about 0.1 eV, is highest (0.40) at −1.45 eV. Within 1.5 eV of the Fermi level it is lowest (0.24) at −0.15 eV."]}, "run_times": {"this_property": ["Our DFT code, r²SCAN single point with density of states (7 atoms, 600 k-points, 3,564-point k-mesh for the density of states): 26 s on 16 vCPUs (AMD EPYC)."]}}